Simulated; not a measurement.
{"material": "amorphous Ca₀.₇Ga₀.₃O₀.₉₉N₀.₁₁ on Ge", "family": "amorphous insulators on silicon, germanium and other cubic channels", "design": {"channel": "Ge", "host": "Ca", "guest": "Ga", "share": 0.3, "nitrogen": 0.1}, "what": "one periodic stack of amorphous Ca₀.₇Ga₀.₃O₀.₉₉N₀.₁₁ and Ge(001), with two interfaces", "formula": "Ca49Ga21Ge88N9O83", "method": "A stack is periodic, with two abrupt interfaces on Ge(001), and has no native oxide, interlayer, hydrogen or fixed charge. The insulator has just enough extra anions to take the electrons of the faces' cut bonds. The insulator was melted and quenched between the faces by the learned potential PET-MAD, with every mass set to 25 u, under restraints that keep the channel whole, its back bonds free of anions, the anions apart and the film unpolarised. Then r²SCAN relaxed it for up to about eight steps at one k-point, with the channel's inner planes held, and lined up the two sides by the potentials at their atoms. The insulator's edges are medians over 6 cells of the glass alone, which PET-MAD quenched and r²SCAN relaxed. They are from PBE0 with 1/ε∞ of exact exchange, in one snapshot of PET-MAD's zero-point and 300 K vibrations. The channel's edges are HSE06's at r²SCAN's lattice, with the valence edge raised as spin–orbit coupling raises r²SCAN's. The code is our DFT code, but for the channel's lattice and spin–orbit shift and the glass's ε∞, which are VASP's.", "check_against_measurements": {"summary": "This method failed its check, against internal photoemission from one group on 12 channels and photoemission from seven groups on silicon. Between channels, a change in the insulator's conduction edge over the channel's valence edge was 0.68 eV off (root mean square), where 0.5 was allowed and predicting no change gives 0.70. A change of insulator was 0.69 eV off for electrons, against 0.64, and 0.87 for holes, against 0.92. Without silica, both were about twice as far off as predicting no change. Against internal photoemission, the conduction edges of insulators other than silica lay 0.5 eV too low on silicon, on average, and 0.5 eV too high on germanium. Barriers for holes were 0.7 eV too high on average, and Al₂O₃'s and HfO₂'s on silicon 0.9 to 2.3 eV too high. Nine of the alloy channels weren't compared, SiGe among them. The channel's gap, which the barrier for electrons subtracts, is unchecked, as are the density, the permittivity and the bonds.", "properties": {}}, "caveats": ["The potential feels no long-range field, and it sets where the ions near the interface end up, and so the interface's dipole. Melting eight pairs again in r²SCAN moved their mean barriers by up to 0.7 eV, and the standard errors leave that out.", "A stack has a gap if r²SCAN gives it over 0.3 eV at its one k-point. The others are averaged in, and the mean is unsound if they are the majority.", "By our own rule, a cell is partly crystallised if its cations' strongest Bragg peak is over half a perfect crystal's. Glassy ones have 0.15 to 0.4 of it, and some lie between.", "The hybrid's gaps of these glasses can miss those of real films by about 2 eV either way. Silica's is 9.9 eV against a measured 8.9 (Afanas'ev and Stesmans, 2000)."], "this_stack": {"electron_barrier_ev": 1.899, "hole_barrier_ev": 1.818, "r2scan_gap_at_one_k_point_ev": 0.035}, "mean_of_all_stacks": {"electron_barrier_ev": 1.642, "hole_barrier_ev": 2.074, "percent_with_a_gap": 80.0}, "partly_crystallised": false, "strongest_bragg_peak_of_the_cations": 0.248, "mean_atom_of_the_channel_faces": {"bonds_to_insulator_anions": 1.875, "bonds_to_insulator_cations": 0.062, "bonds_along_the_face": 0.0, "share_with_under_four_bonds": 0.125}, "largest_force_left_ev_angstrom": 0.08, "quench_ps": 13.8, "structure_from_learned_potential": {"lattice_angstrom": [[11.361, 0.0, 0.0], [0.0, 11.361, 0.0], [0.0, 0.0, 36.728]], "sites_fractional": [["Ge", 0.9869, 0.9837, 0.3852], ["Ge", 0.2887, 0.2623, 0.39], ["Ge", 0.9912, 0.5014, 0.3915], ["Ge", 0.2728, 0.7641, 0.3936], ["Ge", 0.4823, 0.9834, 0.3852], ["Ge", 0.8187, 0.267, 0.3965], ["Ge", 0.4857, 0.4903, 0.3889], ["Ge", 0.7705, 0.7773, 0.3837], ["Ge", 0.1357, 0.3816, 0.3538], ["Ge", 0.3821, 0.1276, 0.3461], ["Ge", 0.1365, 0.8685, 0.35], ["Ge", 0.3755, 0.631, 0.349], ["Ge", 0.6412, 0.3692, 0.3564], ["Ge", 0.8852, 0.1311, 0.3478], ["Ge", 0.6242, 0.8791, 0.346], ["Ge", 0.8828, 0.6299, 0.3482], ["Ge", 0.0108, 0.2587, 0.3112], ["Ge", 0.2499, 0.0032, 0.31], ["Ge", 0.006, 0.7538, 0.3097], ["Ge", 0.2528, 0.5028, 0.3109], ["Ge", 0.5117, 0.2566, 0.3113], ["Ge", 0.7523, 0.0066, 0.3099], ["Ge", 0.5024, 0.7492, 0.3092], ["Ge", 0.7505, 0.4998, 0.3124], ["Ge", 0.125, 0.125, 0.2707], ["Ge", 0.375, 0.375, 0.2707], ["Ge", 0.125, 0.625, 0.2707], ["Ge", 0.375, 0.875, 0.2707], ["Ge", 0.625, 0.125, 0.2707], ["Ge", 0.875, 0.375, 0.2707], ["Ge", 0.625, 0.625, 0.2707], ["Ge", 0.875, 0.875, 0.2707], ["Ge", 0.0, 0.0, 0.232], ["Ge", 0.25, 0.25, 0.232], ["Ge", 0.0, 0.5, 0.232], ["Ge", 0.25, 0.75, 0.232], ["Ge", 0.5, 0.0, 0.232], ["Ge", 0.75, 0.25, 0.232], ["Ge", 0.5, 0.5, 0.232], ["Ge", 0.75, 0.75, 0.232], ["Ge", 0.125, 0.375, 0.1933], ["Ge", 0.375, 0.125, 0.1933], ["Ge", 0.125, 0.875, 0.1933], ["Ge", 0.375, 0.625, 0.1933], ["Ge", 0.625, 0.375, 0.1933], ["Ge", 0.875, 0.125, 0.1933], ["Ge", 0.625, 0.875, 0.1933], ["Ge", 0.875, 0.625, 0.1933], ["Ge", 0.0, 0.25, 0.1547], ["Ge", 0.25, 0.0, 0.1547], ["Ge", 0.0, 0.75, 0.1547], ["Ge", 0.25, 0.5, 0.1547], ["Ge", 0.5, 0.25, 0.1547], ["Ge", 0.75, 0.0, 0.1547], ["Ge", 0.5, 0.75, 0.1547], ["Ge", 0.75, 0.5, 0.1547], ["Ge", 0.125, 0.125, 0.116], ["Ge", 0.375, 0.375, 0.116], ["Ge", 0.125, 0.625, 0.116], ["Ge", 0.375, 0.875, 0.116], ["Ge", 0.625, 0.125, 0.116], ["Ge", 0.875, 0.375, 0.116], ["Ge", 0.625, 0.625, 0.116], ["Ge", 0.875, 0.875, 0.116], ["Ge", 0.0098, 0.9906, 0.0744], ["Ge", 0.2586, 0.2442, 0.0756], ["Ge", 0.0042, 0.4976, 0.078], ["Ge", 0.2466, 0.7534, 0.0777], ["Ge", 0.5017, 0.0002, 0.0782], ["Ge", 0.7592, 0.2413, 0.0765], ["Ge", 0.5053, 0.4938, 0.0763], ["Ge", 0.7579, 0.7428, 0.0763], ["Ge", 0.1308, 0.3741, 0.0401], ["Ge", 0.3872, 0.1196, 0.036], ["Ge", 0.1295, 0.8623, 0.0318], ["Ge", 0.3715, 0.6252, 0.0428], ["Ge", 0.6367, 0.3675, 0.0387], ["Ge", 0.8905, 0.1176, 0.0356], ["Ge", 0.6301, 0.8757, 0.042], ["Ge", 0.8906, 0.6225, 0.0367], ["Ge", 0.0029, 0.2654, 0.9981], ["Ge", 0.285, 0.9751, 0.9948], ["Ge", 0.0128, 0.7263, 0.9887], ["Ge", 0.2359, 0.5222, 0.0016], ["Ge", 0.5351, 0.2294, 0.997], ["Ge", 0.7359, 0.0106, 0.0006], ["Ge", 0.4887, 0.7599, 0.007], ["Ge", 0.7893, 0.4638, 0.0006], ["Ca", 0.7297, 0.9832, 0.4518], ["N", 0.0385, 0.5361, 0.7924], ["Ca", 0.2819, 0.6566, 0.6809], ["Ca", 0.8109, 0.1905, 0.7712], ["O", 0.7031, 0.5147, 0.82], ["Ca", 0.7673, 0.8479, 0.8545], ["Ga", 0.4511, 0.4808, 0.7147], ["O", 0.3871, 0.514, 0.5486], ["Ca", 0.1688, 0.6678, 0.4727], ["Ca", 0.0443, 0.4767, 0.6092], ["O", 0.4777, 0.2974, 0.9586], ["Ca", 0.2611, 0.985, 0.666], ["Ca", 0.7784, 0.3557, 0.9203], ["O", 0.5646, 0.0515, 0.4199], ["Ca", 0.6163, 0.387, 0.7724], ["O", 0.6873, 0.8382, 0.6479], ["O", 0.3201, 0.2859, 0.6523], ["O", 0.2626, 0.0425, 0.9542], ["O", 0.3158, 0.5521, 0.7357], ["O", 0.3696, 0.7085, 0.4861], ["Ca", 0.7627, 0.0836, 0.5473], ["O", 0.7403, 0.2723, 0.8298], ["O", 0.9353, 0.8022, 0.5781], ["N", 0.4208, 0.038, 0.7533], ["Ca", 0.5131, 0.7578, 0.4447], ["O", 0.6286, 0.1117, 0.4973], ["Ca", 0.4752, 0.1844, 0.6393], ["O", 0.3647, 0.1649, 0.5554], ["Ca", 0.8147, 0.3666, 0.6868], ["Ca", 0.1645, 0.8915, 0.8416], ["O", 0.726, 0.5527, 0.6571], ["O", 0.397, 0.9837, 0.4915], ["O", 0.716, 0.7316, 0.4254], ["O", 0.8657, 0.1547, 0.7055], ["Ga", 0.5938, 0.4606, 0.6455], ["O", 0.3899, 0.8574, 0.9826], ["O", 0.0566, 0.2141, 0.4891], ["O", 0.8522, 0.4459, 0.4936], ["O", 0.7387, 0.1422, 0.8965], ["O", 0.518, 0.3328, 0.4879], ["Ga", 0.9748, 0.4324, 0.7605], ["Ca", 0.2939, 0.2321, 0.936], ["Ga", 0.0063, 0.6987, 0.7869], ["Ca", 0.331, 0.4431, 0.6166], ["O", 0.6716, 0.7515, 0.8972], ["O", 0.0397, 0.0391, 0.4276], ["Ga", 0.0153, 0.1573, 0.7235], ["Ga", 0.6408, 0.3882, 0.8479], ["Ga", 0.3465, 0.3301, 0.8572], ["Ca", 0.598, 0.9546, 0.7873], ["O", 0.366, 0.891, 0.8657], ["Ca", 0.1908, 0.7549, 0.5951], ["Ca", 0.1111, 0.2084, 0.8059], ["Ca", 0.2528, 0.2859, 0.7067], ["O", 0.524, 0.0061, 0.9152], ["Ca", 0.5815, 0.6344, 0.8548], ["N", 0.1258, 0.6539, 0.5415], ["O", 0.5479, 0.0695, 0.8376], ["O", 0.1349, 0.8784, 0.6387], ["O", 0.4462, 0.3211, 0.7312], ["Ga", 0.78, 0.4632, 0.5382], ["O", 0.6193, 0.948, 0.5559], ["Ga", 0.2163, 0.5149, 0.5392], ["O", 0.5978, 0.6979, 0.5848], ["Ga", 0.4387, 0.0371, 0.8741], ["O", 0.6205, 0.8558, 0.4855], ["N", 0.6492, 0.1305, 0.9801], ["Ca", 0.6201, 0.6948, 0.687], ["Ca", 0.779, 0.6936, 0.6161], ["Ca", 0.9196, 0.9164, 0.7822], ["O", 0.8871, 0.7258, 0.5069], ["Ca", 0.4188, 0.5012, 0.4823], ["Ca", 0.0355, 0.3981, 0.4706], ["O", 0.7809, 0.0198, 0.8171], ["N", 0.8958, 0.3668, 0.9785], ["O", 0.1741, 0.8668, 0.4871], ["O", 0.9243, 0.454, 0.895], ["Ga", 0.3462, 0.7278, 0.8567], ["Ca", 0.8997, 0.5498, 0.845], ["O", 0.3367, 0.865, 0.5593], ["O", 0.5133, 0.5631, 0.4295], ["O", 0.3512, 0.8336, 0.7035], ["Ga", 0.7006, 0.1258, 0.8474], ["Ca", 0.7413, 0.029, 0.6656], ["O", 0.1381, 0.0323, 0.5655], ["O", 0.7354, 0.3045, 0.5483], ["Ca", 0.2203, 0.9742, 0.7561], ["O", 0.1133, 0.8253, 0.7848], ["O", 0.8631, 0.8977, 0.4015], ["Ga", 0.4788, 0.936, 0.7144], ["O", 0.8871, 0.7437, 0.7549], ["Ga", 0.305, 0.0232, 0.5746], ["Ga", 0.6607, 0.0635, 0.9323], ["Ca", 0.4005, 0.1662, 0.8021], ["Ca", 0.7991, 0.28, 0.6093], ["O", 0.5838, 0.8249, 0.7358], ["O", 0.2149, 0.4731, 0.4897], ["O", 0.159, 0.1028, 0.7085], ["N", 0.3782, 0.8813, 0.4068], ["O", 0.8235, 0.0846, 0.6077], ["N", 0.5428, 0.063, 0.6853], ["Ca", 0.5152, 0.4974, 0.9418], ["O", 0.2216, 0.0576, 0.8107], ["Ca", 0.2351, 0.994, 0.4448], ["N", 0.9042, 0.387, 0.4133], ["Ca", 0.019, 0.8972, 0.5217], ["Ca", 0.9982, 0.9724, 0.6086], ["O", 0.6511, 0.306, 0.6524], ["Ga", 0.9572, 0.12, 0.4651], ["O", 0.8248, 0.3904, 0.7505], ["Ca", 0.7109, 0.2944, 0.4833], ["O", 0.4225, 0.6513, 0.896], ["Ca", 0.0513, 0.4251, 0.9357], ["O", 0.1908, 0.7082, 0.8663], ["O", 0.8723, 0.5479, 0.5718], ["O", 0.5434, 0.4331, 0.5964], ["Ca", 0.4912, 0.8165, 0.9227], ["Ca", 0.175, 0.2178, 0.5401], ["O", 0.7502, 0.9372, 0.9572], ["Ca", 0.5358, 0.876, 0.6059], ["O", 0.6245, 0.1876, 0.7629], ["O", 0.2637, 0.3994, 0.8938], ["Ga", 0.5348, 0.5648, 0.5655], ["O", 0.2816, 0.1803, 0.4301], ["O", 0.5564, 0.6946, 0.9694], ["Ga", 0.5146, 0.1592, 0.7274], ["O", 0.3145, 0.486, 0.9629], ["O", 0.8814, 0.0207, 0.497], ["O", 0.3923, 0.6519, 0.8158], ["O", 0.9918, 0.0947, 0.7703], ["O", 0.7168, 0.5139, 0.9611], ["Ca", 0.8379, 0.613, 0.4598], ["O", 0.1179, 0.6023, 0.9756], ["O", 0.3903, 0.3735, 0.4054], ["Ca", 0.7479, 0.7153, 0.9491], ["Ga", 0.3208, 0.8434, 0.5096], ["Ga", 0.5481, 0.9764, 0.5116], ["O", 0.6255, 0.4474, 0.8928], ["O", 0.07, 0.3119, 0.743], ["O", 0.5722, 0.559, 0.7423], ["O", 0.3841, 0.0113, 0.6185], ["O", 0.3532, 0.1745, 0.8765], ["O", 0.2006, 0.5889, 0.6298], ["O", 0.8162, 0.1785, 0.4388], ["O", 0.6383, 0.7813, 0.8145], ["Ca", 0.7203, 0.6644, 0.774], ["Ca", 0.4378, 0.7061, 0.7594], ["Ca", 0.247, 0.5867, 0.9119], ["O", 0.2631, 0.3266, 0.8134], ["Ga", 0.9643, 0.6665, 0.548], ["Ca", 0.4614, 0.1684, 0.4613], ["O", 0.4906, 0.3529, 0.8304], ["O", 0.6447, 0.5519, 0.527], ["O", 0.0264, 0.5782, 0.4329], ["O", 0.1021, 0.2529, 0.9613], ["Ca", 0.7, 0.7634, 0.5322], ["N", 0.4627, 0.5411, 0.6673], ["Ca", 0.5085, 0.3002, 0.5465], ["O", 0.1726, 0.392, 0.5695], ["O", 0.9364, 0.3626, 0.6412], ["O", 0.9222, 0.7531, 0.8304], ["Ca", 0.2496, 0.5158, 0.7948]]}, "structure_after_r2scan": {"lattice_angstrom": [[11.361, 0.0, 0.0], [0.0, 11.361, 0.0], [0.0, 0.0, 36.728]], "sites_fractional": [["Ge", 0.9705, 0.9825, 0.3858], ["Ge", 0.2754, 0.26, 0.3881], ["Ge", 0.9737, 0.4985, 0.3912], ["Ge", 0.2621, 0.7616, 0.3916], ["Ge", 0.4686, 0.9824, 0.3855], ["Ge", 0.8015, 0.2622, 0.3953], ["Ge", 0.4747, 0.4852, 0.3903], ["Ge", 0.7554, 0.7778, 0.3829], ["Ge", 0.1249, 0.3815, 0.3534], ["Ge", 0.3738, 0.1269, 0.3448], ["Ge", 0.1236, 0.8703, 0.3499], ["Ge", 0.3704, 0.6261, 0.3484], ["Ge", 0.6303, 0.3684, 0.3559], ["Ge", 0.8763, 0.1293, 0.3468], ["Ge", 0.6145, 0.8819, 0.3451], ["Ge", 0.8712, 0.6298, 0.3478], ["Ge", 0.006, 0.2557, 0.3111], ["Ge", 0.2451, 0.9988, 0.31], ["Ge", 0.0003, 0.75, 0.3098], ["Ge", 0.248, 0.4988, 0.3107], ["Ge", 0.5073, 0.2533, 0.3109], ["Ge", 0.7482, 0.0035, 0.3092], ["Ge", 0.4978, 0.7464, 0.3093], ["Ge", 0.7454, 0.4961, 0.3122], ["Ge", 0.125, 0.125, 0.2707], ["Ge", 0.375, 0.375, 0.2707], ["Ge", 0.125, 0.625, 0.2707], ["Ge", 0.375, 0.875, 0.2707], ["Ge", 0.625, 0.125, 0.2707], ["Ge", 0.875, 0.375, 0.2707], ["Ge", 0.625, 0.625, 0.2707], ["Ge", 0.875, 0.875, 0.2707], ["Ge", 0.0, 0.0, 0.232], ["Ge", 0.25, 0.25, 0.232], ["Ge", 0.0, 0.5, 0.232], ["Ge", 0.25, 0.75, 0.232], ["Ge", 0.5, 0.0, 0.232], ["Ge", 0.75, 0.25, 0.232], ["Ge", 0.5, 0.5, 0.232], ["Ge", 0.75, 0.75, 0.232], ["Ge", 0.125, 0.375, 0.1933], ["Ge", 0.375, 0.125, 0.1933], ["Ge", 0.125, 0.875, 0.1933], ["Ge", 0.375, 0.625, 0.1933], ["Ge", 0.625, 0.375, 0.1933], ["Ge", 0.875, 0.125, 0.1933], ["Ge", 0.625, 0.875, 0.1933], ["Ge", 0.875, 0.625, 0.1933], ["Ge", 0.0, 0.25, 0.1547], ["Ge", 0.25, 0.0, 0.1547], ["Ge", 0.0, 0.75, 0.1547], ["Ge", 0.25, 0.5, 0.1547], ["Ge", 0.5, 0.25, 0.1547], ["Ge", 0.75, 0.0, 0.1547], ["Ge", 0.5, 0.75, 0.1547], ["Ge", 0.75, 0.5, 0.1547], ["Ge", 0.125, 0.125, 0.116], ["Ge", 0.375, 0.375, 0.116], ["Ge", 0.125, 0.625, 0.116], ["Ge", 0.375, 0.875, 0.116], ["Ge", 0.625, 0.125, 0.116], ["Ge", 0.875, 0.375, 0.116], ["Ge", 0.625, 0.625, 0.116], ["Ge", 0.875, 0.875, 0.116], ["Ge", 0.0046, 0.9956, 0.0749], ["Ge", 0.2533, 0.2486, 0.0761], ["Ge", 0.998, 0.5017, 0.078], ["Ge", 0.2452, 0.7547, 0.0781], ["Ge", 0.4996, 0.003, 0.0783], ["Ge", 0.7559, 0.243, 0.076], ["Ge", 0.5045, 0.4946, 0.077], ["Ge", 0.7545, 0.7452, 0.0763], ["Ge", 0.1205, 0.3754, 0.0402], ["Ge", 0.3823, 0.1249, 0.0368], ["Ge", 0.1235, 0.8668, 0.0341], ["Ge", 0.3674, 0.6215, 0.0434], ["Ge", 0.6348, 0.3716, 0.0379], ["Ge", 0.8831, 0.1195, 0.0343], ["Ge", 0.6254, 0.8765, 0.0414], ["Ge", 0.8843, 0.6253, 0.0359], ["Ge", 0.9911, 0.2724, 0.9972], ["Ge", 0.2765, 0.9802, 0.9975], ["Ge", 0.01, 0.735, 0.9897], ["Ge", 0.2273, 0.5206, 0.003], ["Ge", 0.5299, 0.2327, 0.9972], ["Ge", 0.7258, 0.0114, 0.9986], ["Ge", 0.4786, 0.7617, 0.0084], ["Ge", 0.7838, 0.4691, 0.9973], ["Ca", 0.7048, 0.9782, 0.4519], ["N", 0.9931, 0.5309, 0.7908], ["Ca", 0.2365, 0.6581, 0.6839], ["Ca", 0.7634, 0.1851, 0.7695], ["O", 0.6498, 0.5048, 0.8204], ["Ca", 0.7023, 0.8366, 0.8493], ["Ga", 0.4094, 0.4857, 0.7164], ["O", 0.3476, 0.5178, 0.548], ["Ca", 0.132, 0.6647, 0.4731], ["Ca", 0.0022, 0.4779, 0.6099], ["O", 0.4744, 0.3008, 0.9584], ["Ca", 0.1962, 0.9882, 0.6607], ["Ca", 0.732, 0.3425, 0.9215], ["O", 0.5438, 0.0535, 0.4205], ["Ca", 0.5739, 0.3807, 0.7729], ["O", 0.6407, 0.8385, 0.6482], ["O", 0.272, 0.2809, 0.6517], ["O", 0.2579, 0.0452, 0.9562], ["O", 0.2811, 0.5617, 0.7392], ["O", 0.3371, 0.7046, 0.4837], ["Ca", 0.7266, 0.0819, 0.5465], ["O", 0.6822, 0.2644, 0.826], ["O", 0.8668, 0.8018, 0.5722], ["N", 0.3603, 0.0496, 0.7489], ["Ca", 0.4906, 0.7507, 0.4456], ["O", 0.5985, 0.1055, 0.496], ["Ca", 0.4243, 0.1812, 0.6369], ["O", 0.3246, 0.1618, 0.5541], ["Ca", 0.7673, 0.369, 0.6862], ["Ca", 0.1282, 0.8944, 0.8426], ["O", 0.6793, 0.5507, 0.6572], ["O", 0.3686, 0.9767, 0.4896], ["O", 0.6906, 0.7344, 0.4233], ["O", 0.8133, 0.1547, 0.7044], ["Ga", 0.5467, 0.4592, 0.6462], ["O", 0.3782, 0.8605, 0.9858], ["O", 0.0255, 0.2153, 0.4893], ["O", 0.8118, 0.44, 0.4919], ["O", 0.6997, 0.136, 0.893], ["O", 0.4813, 0.3281, 0.4882], ["Ga", 0.9318, 0.4272, 0.7586], ["Ca", 0.2832, 0.2366, 0.9405], ["Ga", 0.9533, 0.6916, 0.7858], ["Ca", 0.2877, 0.4444, 0.6184], ["O", 0.6237, 0.7447, 0.8954], ["O", 0.0187, 0.0396, 0.4282], ["Ga", 0.9642, 0.1548, 0.7209], ["Ga", 0.5907, 0.3777, 0.8487], ["Ga", 0.2951, 0.3236, 0.8583], ["Ca", 0.5464, 0.9572, 0.7824], ["O", 0.3226, 0.8873, 0.8679], ["Ca", 0.1621, 0.7509, 0.5955], ["Ca", 0.0642, 0.2017, 0.8028], ["Ca", 0.21, 0.2742, 0.7063], ["O", 0.4955, 0.9998, 0.9136], ["Ca", 0.5266, 0.6224, 0.8559], ["N", 0.0866, 0.6567, 0.5426], ["O", 0.4984, 0.0616, 0.8357], ["O", 0.0773, 0.8735, 0.6332], ["O", 0.4014, 0.3242, 0.7317], ["Ga", 0.7398, 0.4598, 0.5367], ["O", 0.5833, 0.9466, 0.5555], ["Ga", 0.1779, 0.5167, 0.54], ["O", 0.5581, 0.6974, 0.5842], ["Ga", 0.3977, 0.033, 0.8751], ["O", 0.5959, 0.8503, 0.4855], ["N", 0.6377, 0.13, 0.9782], ["Ca", 0.5778, 0.695, 0.689], ["Ca", 0.7329, 0.6923, 0.6169], ["Ca", 0.8706, 0.9114, 0.7793], ["O", 0.858, 0.7166, 0.5027], ["Ca", 0.3855, 0.4988, 0.483], ["Ca", 0.0009, 0.3976, 0.4715], ["O", 0.7289, 0.0103, 0.8137], ["N", 0.8834, 0.3663, 0.9746], ["O", 0.1439, 0.8635, 0.485], ["O", 0.8747, 0.3997, 0.8856], ["Ga", 0.2939, 0.7222, 0.8625], ["Ca", 0.8458, 0.5252, 0.8427], ["O", 0.3021, 0.8617, 0.5572], ["O", 0.5008, 0.5538, 0.4316], ["O", 0.2767, 0.8513, 0.6997], ["Ga", 0.6522, 0.1177, 0.8449], ["Ca", 0.6921, 0.031, 0.6645], ["O", 0.0976, 0.0273, 0.5628], ["O", 0.6943, 0.3019, 0.5473], ["Ca", 0.1648, 0.9666, 0.7527], ["O", 0.0534, 0.8237, 0.7889], ["O", 0.8492, 0.8939, 0.4015], ["Ga", 0.4118, 0.9373, 0.7114], ["O", 0.8443, 0.7396, 0.7503], ["Ga", 0.2638, 0.0188, 0.5719], ["Ga", 0.6325, 0.0564, 0.9309], ["Ca", 0.353, 0.1664, 0.8016], ["Ca", 0.7513, 0.2821, 0.6089], ["O", 0.5142, 0.8295, 0.7327], ["O", 0.1783, 0.4739, 0.4905], ["O", 0.105, 0.0977, 0.7055], ["N", 0.3646, 0.8779, 0.4056], ["O", 0.7757, 0.0856, 0.6071], ["N", 0.4866, 0.0644, 0.6849], ["Ca", 0.4907, 0.5042, 0.9437], ["O", 0.1792, 0.053, 0.8086], ["Ca", 0.2121, 0.9886, 0.4435], ["N", 0.8891, 0.3809, 0.4113], ["Ca", 0.9873, 0.8917, 0.5193], ["Ca", 0.9431, 0.9642, 0.6039], ["O", 0.6033, 0.3035, 0.6524], ["Ga", 0.9302, 0.1189, 0.4648], ["O", 0.7798, 0.3875, 0.7505], ["Ca", 0.6739, 0.2889, 0.4822], ["O", 0.376, 0.646, 0.9004], ["Ca", 0.0223, 0.3553, 0.9173], ["O", 0.1396, 0.7135, 0.8739], ["O", 0.8324, 0.5446, 0.5701], ["O", 0.4997, 0.4328, 0.5966], ["Ca", 0.4494, 0.8146, 0.9244], ["Ca", 0.1346, 0.2187, 0.5417], ["O", 0.7289, 0.9339, 0.9551], ["Ca", 0.4925, 0.8736, 0.6043], ["O", 0.5765, 0.178, 0.7616], ["O", 0.2084, 0.3911, 0.8947], ["Ga", 0.496, 0.5639, 0.5653], ["O", 0.261, 0.1729, 0.4268], ["O", 0.5347, 0.696, 0.969], ["Ga", 0.4661, 0.1655, 0.7257], ["O", 0.2962, 0.4705, 0.9638], ["O", 0.852, 0.0194, 0.496], ["O", 0.3366, 0.6418, 0.8217], ["O", 0.9444, 0.088, 0.7676], ["O", 0.703, 0.5189, 0.959], ["Ca", 0.8023, 0.6063, 0.4573], ["O", 0.124, 0.6202, 0.9796], ["O", 0.3755, 0.3701, 0.4046], ["Ca", 0.7173, 0.7203, 0.9458], ["Ga", 0.2895, 0.8385, 0.5079], ["Ga", 0.5183, 0.9697, 0.5105], ["O", 0.5843, 0.4419, 0.8932], ["O", 0.0246, 0.3059, 0.741], ["O", 0.5377, 0.5557, 0.7433], ["O", 0.3363, 0.0054, 0.6167], ["O", 0.3139, 0.1716, 0.879], ["O", 0.1589, 0.5891, 0.6318], ["O", 0.7918, 0.1761, 0.4375], ["O", 0.5712, 0.7696, 0.8087], ["Ca", 0.692, 0.6488, 0.777], ["Ca", 0.4174, 0.6976, 0.7693], ["Ca", 0.2002, 0.5799, 0.9182], ["O", 0.2111, 0.3207, 0.8149], ["Ga", 0.9234, 0.664, 0.5465], ["Ca", 0.4307, 0.1628, 0.4621], ["O", 0.4383, 0.3491, 0.8322], ["O", 0.6047, 0.5489, 0.5266], ["O", 0.9995, 0.5764, 0.4327], ["O", 0.0876, 0.2385, 0.9615], ["Ca", 0.6763, 0.7625, 0.5339], ["N", 0.4167, 0.5401, 0.6683], ["Ca", 0.4696, 0.2994, 0.5467], ["O", 0.1338, 0.3944, 0.5705], ["O", 0.8888, 0.3648, 0.6407], ["O", 0.8406, 0.7229, 0.8246], ["Ca", 0.2037, 0.5117, 0.795]]}, "definitions": "The barrier for holes is the channel's valence edge less the insulator's, and that for electrons is the insulator's conduction edge less the channel's. By our own rule, the glass's valence edge passes over one filled level for every 20 anions, which in oxides usually puts it 0.2 to 0.7 eV under the highest, and with nitrogen can put it further. Its conduction edge passes over up to as many empty levels that are spread over fewer than ten atoms.", "run_times": ["r²SCAN and HSE06 on the channel's crystal in our DFT code (8 atoms): 44 s on 16 vCPUs (Intel Xeon).", "melt, quench and vibrations of the glass with PET-MAD, 6 runs (113 atoms): 1,853 to 2,839 s each on 4 vCPUs (AMD EPYC).", "r²SCAN relaxation of the glass in our DFT code, 6 runs (113 atoms): 197 to 545 s each on 16 vCPUs (AMD EPYC).", "levels of the glass in our DFT code, once with HSE06 and twice with dielectric-dependent PBE0, 6 runs (113 atoms): 411 to 790 s each on 16 vCPUs (AMD EPYC, Intel Xeon).", "melt and quench of the insulator on the channel with PET-MAD, 10 runs (250 atoms): 606 to 1,412 s each on 16 vCPUs (AMD EPYC, Intel Xeon).", "r²SCAN relaxation of the stack in our DFT code, 10 runs (250 atoms): 272 to 870 s each on 16 vCPUs (AMD EPYC)."]}